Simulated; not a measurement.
{"formula": "Ca3Cu2Ge4", "space_group": "C2/m", "property": "optical response and colour of a metal", "method": {"name": "r²SCAN", "program": "dft", "known_error": "In our tests on 21 metals, its reflectance near 633 nm missed the measured one by 4 percentage points in the median, but by 19 to 28 in copper, TiN and AuAl₂, and in an earlier test by 38 in VN."}, "notes": ["The spectrum is that of independent particles, without local fields or spin–orbit coupling. The free electrons' damping isn't calculated, but taken as 0.1 eV. The transitions between bands are smeared by 0.1 eV, and their lifetimes, which would smooth peaks and dips, are left out.", "A reflectance is a flat surface's at normal incidence, and the colour is that of its mirror reflection in daylight. They and ε are means over polarisations. The film is free-standing and has that mean ε, and the sunlight is AM1.5G. The sphere is far smaller than the wavelength, and a value for a range is a mean over photon energy. The dip is the lowest clear local minimum from 390 to 750 nm, and its place is only rough.", "r²SCAN puts the filled d bands of Cu too high, so any transitions from them begin too low, in a true metal by some tenths of an eV.", "The lowest plasmon is taken as the first energy at which ε₁ rises through zero with an ε₂ under 2, or under 5 if that zero is sharp. The strongest peak of energy loss can lie far higher. Over 8 eV ε₁ often grazes zero, so the plasmon can be many eV wide, and another zero could have counted. Its energy hasn't been tested against measurement."], "structure": {"cell": {"a": 10.606, "b": 4.25, "c": 8.293, "beta": 103.55}, "sites": [["Ca", "2a", 0, 0, 0], ["Ca", "4i", 0.3756, 0, 0.3064], ["Cu", "4i", 0.3184, 0, 0.6463], ["Ge", "4i", 0.0943, 0, 0.4201], ["Ge", "4i", 0.2887, 0, 0.9318]], "relaxed_in": "r²SCAN", "starting_structure": "a calculated one from the Alexandria database"}, "values": {"unscreened_plasma_energy_of_free_electrons_eV": 3.5, "least_unscreened_plasma_energy_over_polarisations_eV": 2.17, "polarisation_of_plasmon_and_onset": "in the direction in which the crystal conducts best", "lowest_plasmon_eV": 14.19, "interband_onset_eV": null, "reflectance_percent": {"450 nm": 49, "550 nm": 40, "633 nm": 40, "650 nm": 41}, "permittivity_at_633_nm": {"ε1": 6.3, "ε2": 12}, "dip_in_reflectance": {"wavelength_nm": 570, "reflectance_percent": 39}, "interband_ε2": {"0.5 eV": 23, "0.75 eV": 23, "1 eV": 18, "1.25 eV": 14, "1.5 eV": 14, "2 eV": 12, "3 eV": 16, "5 eV": 6.6}, "colour_CIELAB": {"L*": 70, "a*": 2, "b*": -8, "C*": 9}, "sunlight_absorbed_by_an_opaque_piece_percent": 53, "daylight_through_a_10_nm_film_percent": 33, "width_of_hyperbolic_range_eV": 0.0, "absorption_of_a_small_sphere_in_water_um2_per_um3": {"400 to 700 nm": 12, "700 to 1350 nm": 7.0}, "mean_interband_ε2_from_800_to_2500_nm": 18}, "ground_state": {"method": "r²SCAN", "program": "dft", "energy_above_hull_meV_per_atom": 37, "magnetic_order": "none"}, "notes_on_the_results": {"notes": ["The free electrons' plasma energy is 3.50 eV (4.1 along b, 3.9 at 12° from a and 2.2 at 25° from c). The plasmon is given for light polarised in the direction in which the crystal conducts best. That polarisation's ε₁ first rises through zero at 1.23 eV, but with an ε₂ of 18 that is too damped to count as a plasmon. The lowest zero that is sharp, or has little loss, is the plasmon at 14.19 eV.", "Up to 8 eV, the mean ε₂ of the transitions between bands has a local peak of 19 at 2.8 eV. For light polarised in the direction in which the crystal conducts best, the ε₂ of the transitions between bands is already over 1 at 0.3 eV, the lowest energy that is looked at, so no onset is given. A clear window, in which it stays under 1 just above the plasmon, is looked for only where the plasmon lies under 5 eV.", "The absorption of a small sphere of it in water has no strong, clear peak between 0.5 and 5 eV, but rises to 78 μm² per μm³ by 5 eV. The sphere's plasmon needs ε₁ near −3.5 and a small ε₂.", "From 0.51 eV to 1.30 eV, ε₁ is negative for one polarisation and positive for another, and that is the widest of several such stretches. But to count as hyperbolic it has to be larger in size than ε₂ in both, and no such range is 0.05 eV wide. Within that stretch it comes nearest at 0.69 eV, where ε is −15 + 31i at 12° from a and 7.7 + 16i at 26° from c.", "The remaining notes are on the crystal's structure and ground state.", "Another structure of this formula, one from Alexandria in space group C2/m too but with its atoms arranged differently, lies 33 meV per atom below the crystal."]}, "run_times": {"this_property": ["r²SCAN single point with independent-particle optics (9 atoms, 384 k-points, 131 bands, k·p interpolation between the k-points): 49 s on 16 vCPUs (AMD EPYC)."]}}